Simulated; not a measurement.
{"title": "NH₃(g) + CH₃* → NH₂* + CH₄(g), at a surface Al atom next to N on GaN(10-10)", "sort": "exchange with a surface group", "process": "epitaxy on GaN from the vapour, or its doping, pretreatment or contamination", "equation": "NH₃(g) + CH₃* → NH₂* + CH₄(g)", "surface": "GaN(10-10): the unreconstructed m-plane. It is clean but for the reacting site. The site is two bonded surface atoms (Al and N), of which the first bears CH₃ and the second H. The step takes place at the first of those two atoms. In the equation, * marks a group on the surface.", "molecules": ["ammonia"], "series": [{"series": "exchange with a surface group, as the site's atoms change (reaction: NH₃(g) + CH₃* → NH₂* + CH₄(g); crystal: GaN; face: (10-10); cover of the other sites: none; other atom's group: H)", "what_changes": "the site's atoms", "here": "at a surface Al atom next to N"}], "method": {"slab": "The slab has 6 atomic layers, and was built at the bulk's r²SCAN+rVV10 lattice constants. Its lowest two layers are held, as is the underside's ending of H. The top's reconstruction and cover were chosen, and weren't tested against others. For this record DFT relaxed all but the 48 held atoms of the slab's 117 (AlGa₄₇CH₂₀N₄₈), in a periodic cell of 12.71 by 10.35 Å at 90° (1.32 nm²) that is 25 Å high.", "dft": "Plane-wave PAW DFT in our DFT code, with a cutoff of 510 eV (around which the plane waves fade out), a 2×2 mesh of k-points shifted from Γ by 0.5 and 0.5 of a step, Gaussian smearing of 0.02 eV and a dipole correction. Each gas is one molecule in a box, at the same cutoff. Structures were converged on r²SCAN+rVV10's own forces, to 0.03 eV/Å unless a doubt says otherwise, by our optimiser, in which a learned potential only chooses the next point. Each energy is then a single point with a search for lower electronic states, magnetic ones included. The values in HSE06-D3(BJ), rev-vdW-DF2, RPBE and ωB97M-V are such single points on r²SCAN+rVV10's structures, and not those methods' own minima or saddles. RPBE has no dispersion term, so can put a state that dispersion binds, as it does a large adsorbed molecule, far too high. The values on a finer k-mesh are single points on the same structures. VASP 6.6.1 repeated r²SCAN+rVV10's single points, with its own PAW datasets and a cutoff of 600 eV.", "search": "Paths were searched with the potential PET-MAD (PET-MAD-S 1.6, learned from r²SCAN without spin), with D3(BJ) added. From 1 choice of reacting atoms it relaxed 98 poses with the bonds half made, tried to climb from 4 of them to saddles, and drove the bonds from 10 other starts, and found 7 paths, repeats included. One of the lowest paths was then tried in DFT. Each saddle has a negative curvature in DFT, and was followed down on both sides. A lower path, or another reaction altogether, may exist. Any barrier between the gas and the path's start wasn't searched for in DFT.", "zero_point_terms": "They are harmonic, from the vibrations of 13 atoms at and around the reacting bonds, with all the others held. Each is for r²SCAN+rVV10's own states, and needn't suit a method whose value is between others.", "warnings": "The optimiser's points go through the program's interface for dynamics, which can warn of a trajectory's energy whenever the search jumps to an unrelated structure. A real change of electronic state at a given structure shows against its single point, and is then listed as a doubt."}, "known_errors": ["This sort of step hasn't been checked against measurements. Where 17 of our saddles' energies from the gas were set against experiments, mostly for small molecules on silicon and metals, r²SCAN+rVV10 was off by 0.38 eV on average (70% of their mean size), and too low in 16. On the same structures the error was 0.30 eV (55%) in rev-vdW-DF2, 0.28 eV (51%) in RPBE.", "In 94 random steps of this kind, a second search with two to four times the tries found a path more than 0.1 eV lower, or one with no barrier, in 6, where barriers averaged 1.0 eV. Six slower ones hadn't ended, and neither search can find a mechanism that wasn't among its routes.", "On our structures, mostly of non-metals, VASP's single points repeated 133 of r²SCAN+rVV10's barriers to 0.008 eV on average (1% of their mean size), and 159 reaction energies to 0.012 eV (1%). A finer k-mesh moved such values by under 0.01 eV on average (under 1%), and by 0.17 eV at most.", "Energies are electronic ones, extrapolated to no smearing, with no zero-point, thermal or entropy terms and no spin–orbit coupling. They hold for this slab and coverage, and the slab's size wasn't varied for this case."], "reacting_bonds": {"site_and_mechanism": "the molecule's H atom bonds to the surface group's C atom, and the rest of the molecule stays on the surface", "bonds_to_form": ["H119–C114"], "bonds_to_break": ["N118–H119", "Al2–C114"], "pairs_that_the_search_drew_together": ["N118–Al2"]}, "outcome": "Two saddles were found on the path.", "values": [{"quantity": "barrier", "definition": "The energy of saddle 1 less that of the path's start. It's the path's largest rise from a minimum to a later saddle.", "eV": {"r²SCAN+rVV10": 1.32, "HSE06-D3(BJ)": 1.4, "rev-vdW-DF2": 1.29, "RPBE": 1.32, "ωB97M-V": 1.47, "r²SCAN+rVV10 on a finer k-mesh": 1.32, "r²SCAN+rVV10 in VASP": 1.33}, "agreement": "The slab's 4 methods with dispersion span 0.18 eV, or 14% of r²SCAN+rVV10's value.", "zero_point_term_to_add_eV": {"r²SCAN+rVV10": -0.14}}, {"quantity": "saddle's energy from the gas", "definition": "The energy of saddle 1 less that of the reactants apart. It's negative where the saddle lies below the gas's level.", "eV": {"r²SCAN+rVV10": -0.41, "HSE06-D3(BJ)": -0.32, "rev-vdW-DF2": -0.27, "RPBE": 0.29, "ωB97M-V": -0.23, "r²SCAN+rVV10 on a finer k-mesh": -0.41, "r²SCAN+rVV10 in VASP": -0.41}, "agreement": "The slab's 4 methods with dispersion agree on the sign, and span 0.18 eV, or 44% of r²SCAN+rVV10's value. RPBE, without dispersion, has the opposite sign to r²SCAN+rVV10.", "zero_point_term_to_add_eV": {"r²SCAN+rVV10": 0.0}}, {"quantity": "reverse barrier", "definition": "The energy of saddle 1 less that of the path's end. It's the largest such rise on the way back from the path's end.", "eV": {"r²SCAN+rVV10": 0.77, "HSE06-D3(BJ)": 0.76, "rev-vdW-DF2": 0.83, "RPBE": 1.0, "ωB97M-V": 0.9, "r²SCAN+rVV10 on a finer k-mesh": 0.77, "r²SCAN+rVV10 in VASP": 0.77}, "agreement": "The slab's 4 methods with dispersion span 0.14 eV, or 18% of r²SCAN+rVV10's value.", "zero_point_term_to_add_eV": {"r²SCAN+rVV10": -0.09}}, {"quantity": "adsorption energy", "definition": "The energy of the path's start less that of the reactants apart. It's negative where the gas binds, before it reacts. Only places near the reacting sites were searched.", "eV": {"r²SCAN+rVV10": -1.73, "HSE06-D3(BJ)": -1.71, "rev-vdW-DF2": -1.56, "RPBE": -1.04, "ωB97M-V": -1.7, "r²SCAN+rVV10 on a finer k-mesh": -1.73, "r²SCAN+rVV10 in VASP": -1.74}, "agreement": "The slab's 4 methods with dispersion agree on the sign, and span 0.17 eV, or 10% of r²SCAN+rVV10's value. RPBE, without dispersion, has the same sign as r²SCAN+rVV10.", "zero_point_term_to_add_eV": {"r²SCAN+rVV10": 0.14}}, {"quantity": "reaction energy", "definition": "The energy of the products apart less that of the reactants apart. It's negative where the step releases energy. The surface after was relaxed from this path's end, and may not be in its lowest form.", "eV": {"r²SCAN+rVV10": -0.91, "HSE06-D3(BJ)": -0.78, "rev-vdW-DF2": -0.91, "RPBE": -0.84, "ωB97M-V": -0.84, "r²SCAN+rVV10 on a finer k-mesh": -0.91, "r²SCAN+rVV10 in VASP": -0.92}, "agreement": "The slab's 4 methods with dispersion agree on the sign, and span 0.13 eV, or 14% of r²SCAN+rVV10's value. RPBE, without dispersion, has the same sign as r²SCAN+rVV10.", "zero_point_term_to_add_eV": {"r²SCAN+rVV10": 0.05}}, {"quantity": "reaction energy before anything leaves", "definition": "The energy of the path's end less that of the reactants apart.", "eV": {"r²SCAN+rVV10": -1.18, "HSE06-D3(BJ)": -1.07, "rev-vdW-DF2": -1.1, "RPBE": -0.72, "ωB97M-V": -1.13, "r²SCAN+rVV10 on a finer k-mesh": -1.17, "r²SCAN+rVV10 in VASP": -1.18}, "agreement": "The slab's 4 methods with dispersion agree on the sign, and span 0.11 eV, or 9% of r²SCAN+rVV10's value. RPBE, without dispersion, has the same sign as r²SCAN+rVV10.", "zero_point_term_to_add_eV": {"r²SCAN+rVV10": 0.09}}, {"quantity": "desorption energy of what leaves", "definition": "The energy of the products apart less that of the path's end. It includes the surface's relaxation afterwards, and no barrier to it was searched for.", "eV": {"r²SCAN+rVV10": 0.26, "HSE06-D3(BJ)": 0.29, "rev-vdW-DF2": 0.19, "RPBE": -0.13, "ωB97M-V": 0.29, "r²SCAN+rVV10 on a finer k-mesh": 0.26, "r²SCAN+rVV10 in VASP": 0.26}, "agreement": "The slab's 4 methods with dispersion agree on the sign, and span 0.10 eV, or 38% of r²SCAN+rVV10's value. RPBE, without dispersion, has the opposite sign to r²SCAN+rVV10.", "zero_point_term_to_add_eV": {"r²SCAN+rVV10": -0.04}}], "rate_constants": {"about": "log₁₀ of rates in s⁻¹ over one saddle at one site, by harmonic transition-state theory. Each takes its method's energies, and r²SCAN+rVV10's quantum vibrations of the atoms that the zero-point terms cover, with those under 50 cm⁻¹ raised to that. The spread is that of the methods with dispersion. It isn't the whole error, since tunnelling, other paths, anharmonic motion and the other atoms' entropy are left out. None is given where a barrier is too low for the theory, or from a molecule that the method binds by under 3kT. They haven't been checked against measurements, and aren't rates of growth or etching.", "tables": [{"of": "From the gas over saddle 1. It's for a free site and an ideal gas at 1 Torr, and holds while adsorbed molecules mostly desorb again. None is given where they would mostly fill the site.", "rates": [{"celsius": 700, "log10_per_second": {"r²SCAN+rVV10": 3.7, "HSE06-D3(BJ)": 3.2, "rev-vdW-DF2": 3.0, "RPBE": 0.1, "ωB97M-V": 2.7}, "spread_in_decades": 1.0}, {"celsius": 900, "log10_per_second": {"r²SCAN+rVV10": 3.4, "HSE06-D3(BJ)": 3.0, "rev-vdW-DF2": 2.8, "RPBE": 0.4, "ωB97M-V": 2.6}, "spread_in_decades": 0.8}, {"celsius": 1100, "log10_per_second": {"r²SCAN+rVV10": 3.2, "HSE06-D3(BJ)": 2.9, "rev-vdW-DF2": 2.7, "RPBE": 0.7, "ωB97M-V": 2.5}, "spread_in_decades": 0.7}]}, {"of": "From the path's start over saddle 1. The molecule can desorb instead, so this doesn't rank gases by how readily they react.", "rates": [{"celsius": 700, "log10_per_second": {"r²SCAN+rVV10": 6.8, "HSE06-D3(BJ)": 6.4, "rev-vdW-DF2": 6.9, "RPBE": 6.7, "ωB97M-V": 6.0}, "spread_in_decades": 0.9}, {"celsius": 900, "log10_per_second": {"r²SCAN+rVV10": 7.8, "HSE06-D3(BJ)": 7.5, "rev-vdW-DF2": 8.0, "RPBE": 7.8, "ωB97M-V": 7.2}, "spread_in_decades": 0.8}, {"celsius": 1100, "log10_per_second": {"r²SCAN+rVV10": 8.6, "HSE06-D3(BJ)": 8.3, "rev-vdW-DF2": 8.7, "RPBE": 8.6, "ωB97M-V": 8.1}, "spread_in_decades": 0.6}]}, {"of": "Backwards from the path's end over saddle 1. The molecule can desorb instead, so this doesn't rank gases by how readily they react.", "rates": [{"celsius": 700, "log10_per_second": {"r²SCAN+rVV10": null, "HSE06-D3(BJ)": 7.8, "rev-vdW-DF2": null, "RPBE": null, "ωB97M-V": null}}]}]}, "states": {"about": "All of these are r²SCAN+rVV10's, unless a key names another method. An atom's number is its place in the cell, and a bonded neighbour is any atom within about 1.3 times the sum of the covalent radii, which at a saddle can be a mere contact. Energies count from the surface before the step, with any arriving gas far away. An imaginary wavenumber is from DFT's curvature along a direction that the optimiser's model gave, so its size is a lower limit. Stiff vibrations are the harmonic ones above 1300 cm⁻¹, of the atoms around the reacting bonds alone. A slab's gap and edges are those of the whole thin slab at its k-points, surface states and underside included, so they aren't the material's own. Those points omit Γ, so they can overstate even the slab's gap, and serve only to compare states. Where a molecule has no bound empty level, its LUMO is a state of its box. The dipole is the whole cell's, and is positive where its positive end is on top.", "in_order": [{"state": "the surface before the step", "is": "a minimum", "lengths_Å": {"Al2–C114": 1.96}, "stiff_vibrations_per_cm": [1445, 1451, 2985, 3046, 3097, 3441], "bonded_neighbours_Å": {"Al2": "N22 1.91, N23 1.91, N6 1.93, C114 1.96", "C114": "H115 1.09, H117 1.10, H116 1.10, Al2 1.96"}, "bader_charges_e": {"Al2": 2.47, "C114": -0.74}, "gap_eV": {"r²SCAN+rVV10": 2.69, "HSE06-D3(BJ)": 3.51}, "band_edges_from_the_vacuum_eV": {"r²SCAN+rVV10": {"highest_filled": -5.9, "lowest_empty": -3.21}, "HSE06-D3(BJ)": {"highest_filled": -6.33, "lowest_empty": -2.81}}, "dipole_e_Å": 0.13}, {"state": "the arriving gas", "is": "a molecule of NH₃", "lengths_Å": {"N118–H119": 1.01}, "stiff_vibrations_per_cm": [1670, 1671, 3473, 3592, 3595], "bonded_neighbours_Å": {"N118": "H119 1.01, H120 1.01, H121 1.01", "H119": "N118 1.01"}, "bader_charges_e": {"N118": -1.05, "H119": 0.35}, "homo_lumo_gap_eV": {"r²SCAN+rVV10": 6.23, "HSE06-D3(BJ)": 6.76}}, {"state": "the path's start", "is": "a minimum", "energy_eV": -1.73, "lengths_Å": {"H119–C114": 2.42, "N118–H119": 1.02, "Al2–C114": 1.98, "N118–Al2": 3.69}, "bonded_neighbours_Å": {"Al2": "N23 1.90, N22 1.91, N6 1.92, C114 1.98", "C114": "H115 1.09, H117 1.10, H116 1.10, Al2 1.98", "N118": "H120 1.01, H119 1.02, H121 1.05, Ga3 2.04", "H119": "N118 1.02"}, "bader_charges_e": {"Al2": 2.47, "C114": -0.71, "N118": -1.2, "H119": 0.42, "sum over the atoms from the gas": 0.1}, "gap_eV": {"r²SCAN+rVV10": 2.63, "HSE06-D3(BJ)": 3.46}, "dipole_e_Å": 0.6, "other_bonds_since_the_reactants": "Ga3–N118 formed"}, {"state": "saddle 1", "is": "a saddle", "energy_eV": -0.41, "lengths_Å": {"H119–C114": 1.27, "N118–H119": 1.56, "Al2–C114": 2.17, "N118–Al2": 3.26}, "angles_deg": {"N118–H119–C114": 163, "Al2–C114–H119": 72}, "imaginary_wavenumber_per_cm": 778, "bonded_neighbours_Å": {"Al2": "N23 1.84, N22 1.87, N6 1.89, C114 2.17", "C114": "H115 1.09, H116 1.09, H117 1.10, H119 1.27, Al2 2.17", "N118": "H120 1.01, H121 1.02, Ga3 1.91", "H119": "C114 1.27"}, "bader_charges_e": {"Al2": 2.49, "C114": -0.57, "N118": -1.27, "H119": 0.33}, "gap_eV": {"r²SCAN+rVV10": 2.43, "HSE06-D3(BJ)": 3.27}, "dipole_e_Å": 0.62, "other_bonds_since_the_reactants": "Ga3–N118 formed"}, {"state": "intermediate 1", "is": "a minimum", "energy_eV": -0.54, "lengths_Å": {"H119–C114": 1.12, "N118–H119": 2.15, "Al2–C114": 2.36, "N118–Al2": 3.52}, "other_bonds_since_the_reactants": "Ga3–N118 formed"}, {"state": "saddle 2", "is": "a saddle", "energy_eV": -0.47, "lengths_Å": {"H119–C114": 1.11, "N118–H119": 2.38, "Al2–C114": 2.73, "N118–Al2": 3.06}, "angles_deg": {"N118–H119–C114": 164, "Al2–C114–H119": 49}, "imaginary_wavenumber_per_cm": 86, "bonded_neighbours_Å": {"Al2": "N23 1.82, N22 1.86, N6 1.87", "C114": "H115 1.09, H116 1.09, H117 1.09, H119 1.11", "N118": "H120 1.01, H121 1.02, Ga3 1.89", "H119": "C114 1.11"}, "bader_charges_e": {"Al2": 2.47, "C114": -0.09, "N118": -1.3, "H119": -0.04}, "gap_eV": {"r²SCAN+rVV10": 2.35, "HSE06-D3(BJ)": 3.19}, "dipole_e_Å": 0.54, "other_bonds_since_the_reactants": "Ga3–N118 formed"}, {"state": "the path's end", "is": "a minimum", "energy_eV": -1.18, "lengths_Å": {"H119–C114": 1.09, "N118–H119": 3.18, "Al2–C114": 3.86, "N118–Al2": 1.96}, "bonded_neighbours_Å": {"Al2": "N23 1.85, N6 1.90, N22 1.92, N118 1.96", "C114": "H116 1.09, H119 1.09, H117 1.09, H115 1.09", "N118": "H120 1.02, H121 1.02, Al2 1.96, Ga3 2.20", "H119": "C114 1.09"}, "bader_charges_e": {"Al2": 2.49, "C114": -0.05, "N118": -1.45, "H119": 0.0}, "gap_eV": {"r²SCAN+rVV10": 2.57, "HSE06-D3(BJ)": 3.4}, "dipole_e_Å": 0.64, "other_bonds_since_the_reactants": "Ga3–N118 formed"}, {"state": "the surface after the step", "is": "a minimum", "lengths_Å": {"N118–Al2": 1.95}, "stiff_vibrations_per_cm": [1573, 3445, 3450, 3541], "bonded_neighbours_Å": {"Al2": "N23 1.86, N6 1.90, N22 1.92, N118 1.95", "N118": "H120 1.02, H121 1.02, Al2 1.95, Ga3 2.21"}, "bader_charges_e": {"Al2": 2.49, "N118": -1.45}, "gap_eV": {"r²SCAN+rVV10": 2.54, "HSE06-D3(BJ)": 3.37}, "band_edges_from_the_vacuum_eV": {"r²SCAN+rVV10": {"highest_filled": -5.27, "lowest_empty": -2.73}, "HSE06-D3(BJ)": {"highest_filled": -5.71, "lowest_empty": -2.34}}, "dipole_e_Å": 0.54, "other_bonds_since_the_reactants": "Ga3–N118 formed"}, {"state": "the leaving gas", "is": "a molecule of CH₄", "lengths_Å": {"H119–C114": 1.09}, "bonded_neighbours_Å": {"C114": "H116 1.09, H119 1.09, H117 1.09, H115 1.09", "H119": "C114 1.09"}, "bader_charges_e": {"C114": 0.02, "H119": 0.0}, "homo_lumo_gap_eV": {"r²SCAN+rVV10": 9.74, "HSE06-D3(BJ)": 10.18}}]}, "structures": {"about": "Positions in Å of the reacting groups and the atoms that hold them, with the vacuum along +z. The slab is periodic in its plane, so two bonded atoms may be printed a cell apart. The minima and saddles are r²SCAN+rVV10's.", "the path's start": "Al2 4.77 2.54 13.96; Ga3 7.92 2.66 13.85; N6 4.77 4.46 13.84; N22 3.22 1.94 13.00; N23 6.31 1.95 13.01; C114 4.69 2.11 15.88; H115 4.94 1.07 16.11; H116 5.31 2.78 16.51; H117 3.67 2.26 16.26; N118 7.94 1.63 15.61; H119 7.08 1.77 16.13; H120 8.72 1.84 16.22; H121 7.98 0.63 15.30", "saddle 1": "Al2 4.80 2.55 13.83; Ga3 7.91 2.65 13.94; N6 4.78 4.43 13.86; N22 3.23 1.94 13.02; N23 6.31 1.95 12.97; C114 4.65 1.99 15.92; H115 4.38 0.94 15.95; H116 4.86 2.34 16.93; H117 3.74 2.58 15.67; N118 7.43 1.91 15.64; H119 5.88 2.06 15.61; H120 7.84 2.37 16.45; H121 7.66 0.92 15.68", "saddle 2": "Al2 4.82 2.55 13.75; Ga3 7.88 2.66 13.99; N6 4.78 4.41 13.88; N22 3.23 1.94 13.02; N23 6.32 1.93 12.93; C114 3.77 1.99 16.21; H115 3.20 1.12 15.89; H116 3.90 1.98 17.29; H117 3.26 2.92 15.94; N118 7.18 2.04 15.63; H119 4.81 1.94 15.83; H120 7.52 2.53 16.45; H121 7.32 1.05 15.78", "the path's end": "Al2 4.94 2.53 13.87; Ga3 7.76 2.66 13.88; N6 4.78 4.43 13.86; N22 3.28 1.95 13.09; N23 6.32 1.90 12.81; C114 2.18 1.75 16.45; H115 1.69 1.07 15.76; H116 1.81 1.54 17.45; H117 1.97 2.80 16.23; N118 6.17 2.26 15.36; H119 3.25 1.58 16.41; H120 6.18 2.84 16.19; H121 6.24 1.29 15.67"}, "run_times": ["relaxations with the learned potential PET-MAD and D3(BJ) (117 atoms): 30 s on 8 vCPUs (AMD EPYC).", "search for the step's paths with the learned potential PET-MAD and D3(BJ) (121 atoms): 3,384 s on 16 vCPUs (AMD EPYC).", "r²SCAN+rVV10 relaxation in our DFT code, with the learned potential PET-MAD choosing the steps, 5 runs (116 to 121 atoms): 44 to 114 s each on 16 vCPUs (AMD EPYC, Intel Xeon).", "r²SCAN+rVV10 single point in our DFT code, with a search for lower electronic states, 10 runs (116 to 121 atoms): 96 to 580 s each on 16 vCPUs (AMD EPYC, Intel Xeon).", "r²SCAN+rVV10 relaxation of a molecule in our DFT code, with the learned potential PET-MAD choosing the steps, 2 runs (4 to 5 atoms): 12 to 14 s each on 8 vCPUs (AMD EPYC).", "r²SCAN+rVV10 single point of a molecule in our DFT code, with a search for lower electronic states, 4 runs (4 to 5 atoms): 13 to 22 s each on 8 vCPUs (AMD EPYC, Intel Xeon).", "r²SCAN+rVV10 search for saddles and their ends in our DFT code, with the learned potential PET-MAD choosing the steps (121 atoms): 1,010 s on 16 vCPUs (AMD EPYC).", "rev-vdW-DF2 single point of a molecule in our DFT code, with a search for lower electronic states, 2 runs (4 to 5 atoms): 10 s each on 8 vCPUs (AMD EPYC).", "RPBE single point of a molecule in our DFT code, with a search for lower electronic states, 2 runs (4 to 5 atoms): 6 to 7 s each on 8 vCPUs (AMD EPYC).", "HSE06-D3(BJ) single point of a molecule in our DFT code, with a search for lower electronic states, 2 runs (4 to 5 atoms): 11 s each on 8 vCPUs (AMD EPYC).", "ωB97M-V single point of a molecule in our DFT code, with a search for lower electronic states, 2 runs (4 to 5 atoms): 28 to 32 s each on 8 vCPUs (AMD EPYC).", "rev-vdW-DF2 single point in our DFT code, with a search for lower electronic states (117 atoms): 271 s on 16 vCPUs (Intel Xeon).", "RPBE single point in our DFT code, with a search for lower electronic states (117 atoms): 69 s on 16 vCPUs (AMD EPYC 9R45).", "HSE06-D3(BJ) single point in our DFT code, with a search for lower electronic states (117 atoms): 818 s on 16 vCPUs (AMD EPYC).", "ωB97M-V single point in our DFT code, with a search for lower electronic states (117 atoms): 4,089 s on 16 vCPUs (AMD EPYC).", "r²SCAN+rVV10 single point in our DFT code, with a search for lower electronic states (117 atoms): 394 s on 32 vCPUs (AMD EPYC 9755).", "rev-vdW-DF2 single points on 5 structures in our DFT code, with a search for lower electronic states (121 atoms): 2,116 s on 16 vCPUs (Intel Xeon).", "RPBE single points on 5 structures in our DFT code, with a search for lower electronic states (121 atoms): 325 s on 16 vCPUs (AMD EPYC).", "HSE06-D3(BJ) single points on 5 structures in our DFT code, with a search for lower electronic states (121 atoms): 4,904 s on 16 vCPUs (AMD EPYC).", "ωB97M-V single points on 5 structures in our DFT code, with a search for lower electronic states (121 atoms): 23,634 s on 16 vCPUs (Intel Xeon).", "r²SCAN+rVV10 single points on 5 structures in our DFT code, with a search for lower electronic states (121 atoms): 1,911 s on 32 vCPUs (AMD EPYC 9755).", "r²SCAN+rVV10 force constants by finite differences in our DFT code, 6 runs (116 to 121 atoms): 691 to 5,280 s each on 16 vCPUs (AMD EPYC, Intel Xeon).", "r²SCAN+rVV10 force constants by finite differences in our DFT code, 2 runs (4 to 5 atoms): 40 to 55 s each on 8 vCPUs (AMD EPYC)."]}